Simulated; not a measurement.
{"formula": "Cs2Np2PuSe6", "space_group": "C2/m", "property": "a calculation that gave no result", "of": {"calculation": "an absorption spectrum", "settings": {"gap": "HSE06", "wavelength": 589, "thickness": 500}}, "method": {"name": "an absorption spectrum, for the crystal as relaxed in r²SCAN+rVV10", "program": "dft"}, "notes": ["The remaining notes are on the crystal's structure and ground state.", "A partly filled 5f shell has several states in r²SCAN, and a calculation can end in one that is up to 0.1 eV per atom above the lowest, with another gap and another ranking of the magnetic orders.", "The ground state's moments on neptunium and plutonium are the spins alone, without the orbital moments that spin–orbit coupling brings. The real moments on neptunium and plutonium, and their order, may be quite different, or they may vanish.", "With spin–orbit coupling a gap in r²SCAN+rVV10 is usually too narrow, so it needn't be nearer the real one than the gap without.", "r²SCAN+rVV10 can choose the wrong magnetic order, or give one to a crystal that really has none."], "caution": "The crystal's structure or ground state is in some doubt; see the notes after the results.", "structure": {"cell": {"a": 7.343, "b": 12.579, "c": 8.817, "beta": 105.74}, "sites": [["Cs", "4g", 0, 0.1667, 0], ["Np", "4h", 0, 0.3332, 0.5], ["Pu", "2c", 0, 0, 0.5], ["Se", "4i", 0.2704, 0, 0.3153], ["Se", "8j", 0.2279, 0.1658, 0.6856]], "relaxed_in": "r²SCAN+rVV10", "starting_structure": "a calculated one from the Alexandria database"}, "notes_on_the_results": {"notes": ["The electrons settled in another state when the spectrum was calculated.", "The remaining notes are on the crystal's structure and ground state.", "The magnetic order is undecided, since the runs disagree on how the lowest states rank.", "In r²SCAN+rVV10, a gap as narrow as this crystal's is often half the real one, or less."]}, "run_times": {"this_calculation": ["r²SCAN+rVV10 single point with independent-particle optics, 2 runs (11 atoms, 240 k-points, spin-polarised): 26 min (1 k-point for the optics, 52 empty bands) and 35 min (103 empty bands, k·p interpolation between the k-points) on 32 vCPUs (Intel Xeon)."], "relaxation_and_ground_state": ["The learned potential PET-OMat, first guess at the structure, which DFT may not use (11 atoms): 8 s on 4 vCPUs (AMD EPYC).", "r²SCAN+rVV10 single point (11 atoms, 30 k-points, spin-polarised): 7.3 min on 4 vCPUs (Intel Xeon).", "r²SCAN+rVV10 single point, 17 runs (spin-polarised): from 65 s (11 atoms, 48 k-points, light settings) to 29 min (22 atoms, 54 k-points) on 16 vCPUs (Intel Xeon), summing to 3.5 h.", "r²SCAN+rVV10 single point (22 atoms, 135 k-points, spin-polarised): 9.0 min on 32 vCPUs (AMD EPYC).", "r²SCAN+rVV10 relaxation, with its SCF unconverged, 4 runs (spin-polarised): from 3.0 min (11 atoms, 48 k-points) to 18 min (22 atoms, 120 k-points) on 16 vCPUs (Intel Xeon), summing to 33 min.", "r²SCAN+rVV10 relaxation, 3 runs (spin-polarised): from 8.4 min (22 atoms, 54 k-points, 4 steps) to 16 min (11 atoms, 48 k-points, 8 steps) on 16 vCPUs (Intel Xeon), summing to 33 min.", "r²SCAN+rVV10 relaxation, 5 runs (spin-polarised): from 17 min (11 atoms, 240 k-points, 2 steps) to 62 min (22 atoms, 120 k-points, 5 steps) on 32 vCPUs (Intel Xeon), summing to 3.0 h.", "r²SCAN+rVV10 single point, with its SCF unconverged, 2 runs (22 atoms, 32 k-points, spin-polarised, light settings): 6.3 to 13 min each on 16 vCPUs (Intel Xeon).", "r²SCAN+rVV10 single point with band energies, 6 runs (11 atoms, spin-polarised): from 99 s (30 k-points, bands at 18 k-points) to 25 min (240 k-points, bands at 105 k-points) on 16 vCPUs (Intel Xeon), summing to 93 min.", "r²SCAN+rVV10 single point with band energies (11 atoms, 240 k-points, bands at 105 k-points, spin-polarised): 9.5 min on 32 vCPUs (Intel Xeon).", "HSE06 single point with band energies, 3 runs (11 atoms, 3×3×3 k-mesh, spin-polarised): from 38 min (bands at 11 k-points) to 41 min (bands at 8 k-points) on 16 vCPUs (Intel Xeon), summing to 2.0 h.", "PBEsol+U single point, 2 runs (11 atoms, 8 k-points, spin-polarised): 14 to 47 s each on 4 vCPUs (Intel Xeon).", "PBEsol+U search for the lowest filling of the orbitals (11 atoms, 8 k-points, spin-polarised, light settings): 2.4 min on 4 vCPUs (Intel Xeon).", "r²SCAN+rVV10+SOC single point with band energies (11 atoms, 30 k-points, bands at 18 k-points): 11 min on 16 vCPUs (Intel Xeon).", "Together these used 243 vCPU-hours."]}}